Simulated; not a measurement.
{"formula": "AcBiCr2O6", "space_group": "R3", "property": "magnetic ground state among collinear orders", "method": {"name": "r²SCAN+U (U = 1 eV on Cr)", "program": "dft", "known_error": "On oxides and halides with a U in our tests, it told rightly whether a magnet has a net moment or is an antiferromagnet in 158 of 184, missed measured ordered moments by 0.3 μB on average, and gave an order to 10 of 11 that really have none."}, "notes": ["The moments are spins alone, and a site's is that within a sphere whose radius is about 0.4 of its atom's shortest bond.", "A label such as Cr1 counts that element's sites, in the structure's order.", "The values with spin–orbit coupling rest on a further run, with no atom moved and the spins started along c. All the others leave it out.", "In our tests on oxides, the gap in r²SCAN with a U missed measured ones by 0.5 eV on average, and was about as often too wide as too narrow.", "With spin–orbit coupling a gap in r²SCAN+U is usually too narrow, so it needn't be nearer the real one than the gap without."], "caution": "Some of these results are doubtful; see the notes after them.", "values": {"magnetic_order": "ferrimagnetic", "kind_of_order_is_decided_in_this_method": true, "net_moment_μB_per_formula_unit": 0.0, "site_moments_μB": {"Cr1": 2.38, "Cr2": -2.39}, "with_spin_orbit": {"sizes_of_spin_moments_μB": {"Cr": 2.38}}, "without_it_on_the_same_k_points": {"sizes_of_spin_moments_μB": {"Cr": 2.39}}, "list_of_orders": [{"order": "the ground state's order (spins opposed in all of the Cr1–Cr2 pairs at 3.91 Å and all at 3.97 Å)", "energy_meV_per_magnetic_atom": -44}, {"order": "spins opposed in 2/3 of the Cr1–Cr2 pairs at 3.91 Å and 2/3 at 3.97 Å", "energy_meV_per_magnetic_atom": -32}, {"order": "spins opposed in all of the Cr1–Cr2 pairs at 3.91 Å and none at 3.97 Å", "energy_meV_per_magnetic_atom": -28}, {"order": "spins opposed in 2/3 of the Cr1–Cr2 pairs at 3.91 Å and 1/3 at 3.97 Å", "energy_meV_per_magnetic_atom": -25}, {"order": "parallel spins", "energy_meV_per_magnetic_atom": 0}]}, "structure": {"cell": {"a": 5.567, "c": 13.589}, "sites": [["Bi", "3a", 0, 0, 0], ["Cr", "3a", 0, 0, 0.2254], ["Cr", "3a", 0, 0, 0.7209], ["Ac", "3a", 0, 0, 0.4768], ["O", "9b", 0.1068, 0.3328, 0.3053], ["O", "9b", 0.1315, 0.7811, 0.7969]], "relaxed_in": "r²SCAN+U (U = 1 eV on Cr)", "starting_structure": "a calculated one from the Alexandria database"}, "ground_state": {"method": "r²SCAN+U", "program": "dft", "energy_above_hull_meV_per_atom": 12}, "notes_on_the_results": {"notes": ["By their coarse meshes of k-points, the list's energies can be several meV off.", "Its opposed Cr moments are equal, as in an antiferromagnet, and it counts as ferrimagnetic only because no symmetry relates their sites. Spins are opposed in all of the Cr1–Cr2 pairs at 3.90 Å and in all at 3.97 Å. The pairs that O bridges at over 140° are Cr–O–Cr at 3.90 Å (161°) and 3.97 Å (163°), all opposed.", "This is the lowest state found from nine collinear starts. The list's distances and energies, per Cr, are from rougher runs with fewer k-points, on the structure relaxed from parallel spins. With the two compared states relaxed and with the full k-points, this state lies 47 meV per Cr below parallel spins. The list leaves out further states, from −22 up."]}}